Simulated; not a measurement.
{"formula": "Ti2Cr4C3As3", "space_group": "C2/c", "property": "magnetic ground state among collinear orders", "method": {"name": "r²SCAN", "program": "dft", "known_error": "On metals of V to Ni other than oxides and halides in our tests, it told rightly whether a magnet has a net moment or is an antiferromagnet in 82 of 96, made strong magnets' net moments 14% too large on average, and gave moments to 13 of 22 that have no magnetic order. Its competing phases and elements may have used any of our builds. Put on one zero, their energies agreed within 0.13 meV per atom in nine of ten, but about one magnetic run in fifty ended in another state."}, "notes": ["The moments are spins alone, and a site's is that within a sphere whose radius is about 0.4 of its atom's shortest bond.", "A label such as Cr1 counts that element's sites, in the structure's order.", "r²SCAN puts the magnetic metals Cr, Fe and Co too low in energy beside many of their compounds, so one that has been made can seem unstable, most of all where that element is among its competing phases.", "Plain r²SCAN's moments in the antiferromagnetic metals that we tested were about right where the measured ones are large, but 1 to 2 μB too high where those are about 2 μB or less. Plain r²SCAN also gives moments, small or large, to many metals that have no magnetic order."], "caution": "Some of these results are doubtful; see the notes after them.", "structure": {"cell": {"a": 9.466, "b": 5.454, "c": 11.808, "beta": 105.47}, "sites": [["Ti", "8f", 0.0499, 0.0831, 0.9001], ["Cr", "8f", 0.1132, 0.4164, 0.0899], ["Cr", "8f", 0.2201, 0.417, 0.4103], ["C", "4c", 0.25, 0.25, 0], ["C", "8f", 0.0837, 0.2511, 0.5], ["As", "4e", 0, 0.5647, 0.25], ["As", "8f", 0.1758, 0.0924, 0.25]], "relaxed_in": "r²SCAN", "starting_structure": "a calculated one from the Open Quantum Materials Database"}, "values": {"magnetic_order": "antiferromagnetic", "kind_of_order_is_decided_in_this_method": true, "net_moment_μB_per_formula_unit": 0.0, "site_moments_μB": {"Ti": [0.09, -0.09], "Cr1": [1.91, -1.91], "Cr2": [1.9, -1.9], "As1": [0.08, -0.08], "As2": [0.08, -0.08]}, "list_of_orders": [{"order": "the ground state's order (spins opposed in all of the Cr1–Cr2 pairs at 2.71 Å, all of the Cr1–Cr1 pairs at 2.73 Å, all of the Cr2–Cr2 pairs at 2.75 Å and none of the Cr1–Cr2 pairs at 3.69 Å)", "energy_meV_per_magnetic_atom": -126}, {"order": "spins opposed in all of the Cr1–Cr2 pairs at 2.71 Å, all of the Cr1–Cr1 pairs at 2.73 Å, all of the Cr2–Cr2 pairs at 2.75 Å and all of the Cr1–Cr2 pairs at 3.69 Å", "energy_meV_per_magnetic_atom": -72}, {"order": "spins opposed in 3/4 of the Cr1–Cr2 pairs at 2.71 Å, all of the Cr1–Cr1 pairs at 2.73 Å, half of the Cr2–Cr2 pairs at 2.75 Å and 1/4 of the Cr1–Cr2 pairs at 3.69 Å", "energy_meV_per_magnetic_atom": -63}, {"order": "parallel spins", "energy_meV_per_magnetic_atom": 0}]}, "ground_state": {"method": "r²SCAN", "program": "dft", "energy_above_hull_meV_per_atom": 101}, "notes_on_the_results": {"notes": ["By their coarse meshes of k-points, the list's energies can be several meV off.", "Spins are opposed in all of the Cr1–Cr2 pairs at 2.74 Å and in all of the Cr2–Cr2 pairs at 2.74 Å. The spins form (001) layers 2.0 to 3.6 Å apart, two up and two down.", "This is the lowest state found from 59 collinear starts. The list's distances and energies, per Cr, are from rougher runs with fewer k-points, on the structure relaxed from parallel spins. With the two compared states relaxed and with the full k-points, this state lies 143 meV per Cr below parallel spins. The list leaves out further states, from −62 up."]}}